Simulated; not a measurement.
{"formula": "C16H18O4", "space_group": "P2_1/c", "property": "orbital make-up of the electronic states", "method": {"name": "r²SCAN+rVV10, with Löwdin's projections of the states", "program": "our DFT code", "known_error": "In our tests on 61 crystals, our DFT code and VASP agreed within 0.05 eV on a centre and 1 point on a share nine times in ten, but another choice of orbitals often changes a share by 10 to 60% of itself, and typically moves a centre by 0.1 eV, or by 0.3 for an early metal's d and 0.7 for a metal's p."}, "notes": ["Our DFT code projects the states on free atoms' orbitals, made orthogonal by Löwdin's method, and our own script averages over energy, so counts and shares are approximate.", "A shell's centre is the mean energy of the middle 80% of its filled states, over all its element's atoms, and its marks are the means around their 10% and 90% points. Its count includes its share of the bonds, so a formally empty shell has one too.", "What a shell has below the lowest energy that is counted, as in the 2s bands of N, O and F, is left out, so its count can be short.", "Energies are from the valence-band top, and states are counted down to −12 eV. A shell may have gaps between its marks, so its centre is a mean and needn't be a level. Weight in a distant band can pull a mark far out, and the centre too.", "The shares of the highest filled and the lowest empty state are means over any states that are degenerate with them. Those within 0.3 eV can differ, since a flatter band nearby can outweigh that state.", "The rest of the states lies in shells that aren't named, such as most elements' outer s, or in no orbital, as between the atoms.", "The remaining notes are on the crystal's structure and ground state.", "In a crystal of molecules, the gap in r²SCAN+rVV10 was typically 35 to 45% narrower than by G₀W₀ in our tests."], "structure": {"cell": {"a": 14.924, "b": 4.929, "c": 8.976, "beta": 97.05}, "sites": [["C", "4e", 0.0289, 0.1063, 0.465], ["C", "4e", 0.1287, 0.0609, 0.5073], ["C", "4e", 0.1748, 0.6419, 0.94], ["C", "4e", 0.1763, 0.218, 0.6196], ["C", "4e", 0.2663, 0.6879, 0.983], ["C", "4e", 0.267, 0.1727, 0.6654], ["C", "4e", 0.3124, 0.5313, 0.0972], ["C", "4e", 0.4491, 0.7287, 0.5829], ["H", "4e", 0.0051, 0.2806, 0.2665], ["H", "4e", 0.0107, 0.1951, 0.0077], ["H", "4e", 0.1401, 0.7324, 0.3516], ["H", "4e", 0.1421, 0.1212, 0.1726], ["H", "4e", 0.2998, 0.6525, 0.4283], ["H", "4e", 0.3032, 0.2049, 0.2537], ["H", "4e", 0.4193, 0.5297, 0.5995], ["H", "4e", 0.4495, 0.7354, 0.9626], ["H", "4e", 0.5177, 0.733, 0.6401], ["O", "4e", 0.0029, 0.0957, 0.3073], ["O", "4e", 0.4015, 0.5627, 0.1494]], "relaxed_in": "r²SCAN+rVV10", "starting_structure": "a measured one from the Crystallography Open Database"}, "values": {"filled_shells": {"C 2p": {"electrons_per_atom": 2.8, "centre_eV": -5.04, "lower_mark_eV": -9.3, "upper_mark_eV": -1.1}, "H 1s": {"electrons_per_atom": 0.6, "centre_eV": -5.8, "lower_mark_eV": -9.7, "upper_mark_eV": -2.8}, "O 2p": {"electrons_per_atom": 4.4, "centre_eV": -4.65, "lower_mark_eV": -8.7, "upper_mark_eV": -1.4}}, "shares_within_0.3_eV_of_the_valence_band_top_percent": {"C 2p": 72, "O 2p": 24, "H 1s": 3, "the rest": 1}, "shares_within_0.3_eV_of_the_conduction_band_bottom_percent": {"C 2p": 88, "H 1s": 2, "O 2p": 1, "the rest": 9}, "shares_of_the_highest_filled_state_percent": {"C 2p": 70, "O 2p": 25, "H 1s": 3, "the rest": 1}, "shares_of_the_lowest_empty_state_percent": {"C 2p": 85, "H 1s": 3, "O 2p": 1, "the rest": 11}}, "ground_state": {"method": "r²SCAN+rVV10", "program": "our DFT code", "energy_above_hull_meV_per_atom": 195, "magnetic_order": "none"}, "notes_on_the_results": {"notes": ["The remaining notes are on the crystal's structure and ground state.", "Its volume ends 6% smaller than in the measured structure from which it began. The calculation leaves out thermal and zero-point expansion."]}, "run_times": {"this_property": ["Our DFT code, r²SCAN+rVV10 single point with density of states (76 atoms, 45 k-points, 308-point k-mesh for the density of states): 72 s on 16 vCPUs (AMD EPYC)."]}}